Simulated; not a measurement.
{"material": "amorphous SiO₂/largely crystalline HfO₂ with an oxide layer of 75% Sn and 25% Nb", "family": "dipole layers between amorphous silica and largely crystalline hafnia", "design": {"dopant": "Sn", "codopant": "Nb", "share": 25}, "added_cations_1e14_per_cm2": {"Nb": 1.81, "Sn": 5.44}, "method": "Learned potentials made this structure. NEP89 quenched the two films, and PET-MAD relaxed them, and then, with every mass set to 25 u, melted the middle of the stack at 5000 K, held it at 3200 K for 4.5 ps, cooled it to 1400 K in 9 ps and then to 100 K, and relaxed it. r²SCAN at 500 eV (PAW, Γ point, dipole correction) then relaxed it for up to 12 steps, towards 0.12 eV/Å. Atoms tagged 0 stayed where the potentials put them, and those tagged 2 moved as one body. The undoped stacks' and crystalline oxides' values were calculated beforehand in the DFT code, with the same PAW files. A threshold shift is the vacuum step of a blank, which is the same stack with a layer of HfO₂, less this stack's.", "check_against_measurements": "This method missed its check: for six elements, differences between mean shifts were 0.32 V off, where 0.25 was allowed and predicting no change gives 0.44. That supports a large change's direction, and not its size. The other quantities are unchecked. No measured shift was compared for Nb. No measured shift was compared for Sn.", "limits": "There is no silicon channel, gate metal or fixed charge, and the layer was put at the interface by hand. The potentials have no explicit long-range electrostatics. PET-MAD's energies favour large dipoles more than r²SCAN's do, so it probably exaggerates differences between layers. The slab's free faces can set its gap. The melt's height is fixed by an assumed volume for each oxide, which the added thickness mostly repeats.", "note": "This is one small glass. Its step scatters from glass to glass by 0.6 to 1.2 V, depending on the layer, so only the mean of many is a prediction. A state's shares are as the DFT code divides it among the atoms, and another division would give other shares.", "zero_of_the_shifts": "The blank only adds HfO₂ to HfO₂, which should shift nothing, yet its vacuum step lies 0.26 ± 0.05 V from that of the stack with no layer, for an unknown cause. So the zero of these shifts is unsure by about that much, and those from the blank were mostly more negative than the measured ones. This layer's mean shift is negative from the blank and positive from the stack with no layer, so the calculation doesn't show which way it moves a threshold.", "threshold_shift_of_all_cells_V": {"mean": -0.129, "standard_error": 0.076, "cells": 112, "mean_from_the_stack_with_no_layer": 0.129}, "r2SCAN": {"vacuum_step_hafnia_less_silica_eV": -1.057, "slab_gap_eV": 2.614, "highest_filled_state_shares": {"O": 0.95, "Si": 0.0, "Hf": 0.05, "Nb": 0.0, "Sn": 0.0}, "lowest_empty_state_shares": {"O": 0.56, "Si": 0.03, "Hf": 0.05, "Nb": 0.03, "Sn": 0.33}, "threshold_shift_V": -0.308, "largest_force_left_eV_per_angstrom": 0.063, "dopants": {"Nb": {"effective_coordination_number": 5.24, "oxygen_bond_angstrom": 1.957, "share_of_its_oxygens_on_Si": 0.36, "share_of_its_oxygens_on_Hf": 0.45}, "Sn": {"effective_coordination_number": 4.89, "oxygen_bond_angstrom": 2.021, "share_of_its_oxygens_on_Si": 0.35, "share_of_its_oxygens_on_Hf": 0.73}}, "Si_O_Si_bridges": 41, "oxygens_on_one_Si": 14, "O_O_bonds": 0}, "structure_from_the_learned_potentials": {"cell_angstrom": [10.5, 10.5, 30.0], "elements": "O O O O O Si Si O Si Si Si Si O O O O O O Si O O O Si O Si Si O Si Si O O O O O O Si O O O O Si O O O O Si Si Si O O O Si Si Si O O O O O O O Si O O O Si O O Si Si O O Hf O O O Hf Hf O O O O Hf O O Hf O O Hf O Hf O O O Hf O O O O O Hf Hf O O O O O O O Hf O O O O O O O Hf Hf Hf Hf O O O O O Hf O O Hf Hf O O Hf Hf O O Hf Hf O Hf Hf O O Nb O Sn O O Sn O Sn O Sn O O O O O O Sn O O O Sn O O O Nb", "tags": "0001110111010010110000111011001110100011000101001010110000100111100011111221121121211121112222111222211222222112111211222111222222121121121112211111111111111111111111111", "positions_angstrom": [[0.65, 7.372, 8.904], [7.923, 1.244, 9.133], [8.606, 9.774, 6.12], [4.671, 3.072, 14.654], [3.214, 10.243, 11.11], [7.928, 6.665, 10.257], [7.054, 9.508, 6.563], [6.531, 6.513, 11.071], [8.482, 2.732, 9.454], [5.336, 5.739, 11.855], [3.577, 5.791, 7.495], [5.703, 8.082, 13.395], [9.646, 9.429, 8.428], [1.666, 3.479, 5.568], [8.88, 7.979, 10.402], [0.365, 2.667, 7.666], [10.225, 3.58, 12.172], [1.878, 3.695, 10.58], [6.63, 6.561, 7.298], [2.725, 1.775, 7.19], [2.504, 6.864, 6.896], [7.392, 6.573, 8.743], [5.288, 1.609, 14.221], [6.962, 2.033, 14.133], [8.783, 4.264, 11.837], [6.426, 0.661, 8.87], [5.592, 0.487, 10.257], [0.613, 2.802, 11.051], [10.016, 9.482, 6.86], [9.395, 3.806, 5.795], [10.032, 2.571, 9.872], [8.935, 5.527, 10.83], [5.555, 9.266, 12.272], [0.58, 0.2, 6.677], [7.229, 7.543, 13.681], [1.262, 1.297, 7.679], [8.175, 3.65, 8.108], [7.003, 2.709, 5.869], [7.843, 3.284, 10.887], [1.72, 6.227, 11.297], [0.353, 3.848, 6.52], [1.536, 0.612, 9.108], [5.041, 6.431, 7.587], [4.141, 5.113, 11.01], [3.737, 4.37, 6.749], [8.813, 8.999, 16.931], [5.783, 1.675, 6.178], [3.136, 2.977, 6.184], [2.351, 6.52, 15.926], [4.432, 2.27, 5.451], [2.199, 7.788, 13.422], [7.929, 3.869, 6.522], [2.618, 5.14, 10.475], [1.683, 0.105, 10.644], [6.676, 9.743, 8.136], [6.801, 7.912, 6.393], [5.627, 1.62, 7.813], [6.175, 0.134, 5.736], [4.826, 2.083, 19.373], [0.434, 5.36, 7.136], [0.163, 8.031, 6.443], [10.225, 8.514, 9.644], [1.159, 1.356, 11.554], [5.851, 4.528, 12.755], [5.208, 0.597, 15.433], [0.928, 6.899, 7.349], [2.892, 5.455, 8.926], [7.207, 5.324, 6.411], [4.764, 0.019, 11.58], [1.471, 6.453, 12.901], [4.766, 1.162, 12.762], [4.76, 6.867, 12.863], [9.952, 2.696, 19.25], [1.48, 0.175, 22.536], [10.224, 8.28, 24.546], [4.668, 8.858, 19.732], [6.546, 7.848, 19.375], [3.227, 1.592, 23.019], [1.79, 8.991, 19.296], [10.131, 9.462, 20.564], [6.729, 0.222, 24.491], [10.194, 1.585, 15.688], [10.225, 6.84, 23.022], [10.308, 9.584, 17.266], [7.672, 6.112, 18.63], [1.557, 5.228, 20.447], [4.976, 7.955, 22.732], [0.847, 1.232, 18.72], [1.347, 0.205, 20.393], [3.188, 0.813, 20.843], [4.977, 9.428, 24.121], [8.488, 5.426, 22.536], [3.226, 0.222, 24.492], [8.473, 7.952, 22.735], [3.501, 3.05, 18.189], [5.417, 3.953, 17.833], [5.164, 5.479, 15.438], [6.723, 8.281, 24.549], [4.976, 2.706, 22.729], [6.728, 5.471, 24.491], [4.977, 4.178, 24.12], [3.329, 7.561, 19.008], [2.137, 5.061, 13.527], [10.229, 5.471, 24.496], [3.227, 5.473, 24.494], [3.227, 8.282, 24.547], [8.488, 0.175, 22.536], [1.479, 5.425, 22.537], [10.229, 0.22, 24.494], [6.578, 4.156, 14.5], [10.171, 1.453, 20.927], [8.477, 2.703, 22.734], [6.879, 9.377, 20.658], [8.438, 8.752, 18.575], [2.882, 1.524, 17.152], [1.476, 7.953, 22.736], [4.908, 8.546, 14.773], [1.15, 0.626, 16.688], [3.225, 6.842, 23.021], [6.724, 6.842, 23.022], [1.477, 9.428, 24.122], [7.292, 2.817, 16.636], [6.817, 1.418, 20.803], [4.987, 6.513, 18.648], [4.981, 0.179, 22.536], [10.228, 3.031, 24.543], [8.477, 9.426, 24.121], [6.725, 3.032, 24.545], [1.479, 2.703, 22.732], [1.479, 4.177, 24.121], [8.419, 0.063, 20.401], [3.229, 3.031, 24.546], [6.956, 6.649, 20.931], [6.676, 2.364, 18.604], [6.726, 1.593, 23.021], [10.198, 6.672, 20.594], [8.292, 4.718, 13.345], [8.48, 4.177, 24.121], [5.111, 0.251, 20.343], [10.213, 5.469, 15.432], [8.472, 5.378, 20.368], [10.228, 1.59, 23.02], [4.978, 5.428, 22.535], [1.839, 6.161, 18.645], [0.768, 5.461, 16.95], [10.213, 6.863, 17.645], [3.332, 4.836, 15.055], [2.389, 3.629, 19.706], [1.899, 9.996, 15.306], [5.468, 9.59, 16.67], [2.469, 4.159, 16.688], [6.227, 5.777, 17.224], [2.984, 6.698, 20.852], [2.861, 8.326, 15.214], [8.537, 1.267, 18.716], [5.999, 0.212, 18.275], [10.33, 6.68, 13.208], [7.604, 5.496, 15.674], [3.678, 8.704, 17.104], [0.03, 3.974, 17.799], [8.275, 1.455, 15.691], [10.252, 4.2, 20.564], [9.006, 7.93, 15.694], [7.794, 10.102, 16.212], [10.457, 8.111, 19.141], [7.987, 3.61, 19.543], [6.513, 7.941, 17.153], [0.673, 9.323, 10.7], [8.862, 6.547, 14.446]]}, "structure_after_r2SCAN": {"cell_angstrom": [10.5, 10.5, 30.0], "elements": "O O O O O Si Si O Si Si Si Si O O O O O O Si O O O Si O Si Si O Si Si O O O O O O Si O O O O Si O O O O Si Si Si O O O Si Si Si O O O O O O O Si O O O Si O O Si Si O O Hf O O O Hf Hf O O O O Hf O O Hf O O Hf O Hf O O O Hf O O O O O Hf Hf O O O O O O O Hf O O O O O O O Hf Hf Hf Hf O O O O O Hf O O Hf Hf O O Hf Hf O O Hf Hf O Hf Hf O O Nb O Sn O O Sn O Sn O Sn O O O O O O Sn O O O Sn O O O Nb", "tags": "0001110111010010110000111011001110100011000101001010110000100111100011111221121121211121112222111222211222222112111211222111222222121121121112211111111111111111111111111", "positions_angstrom": [[0.65, 7.372, 8.904], [7.923, 1.244, 9.133], [8.606, 9.774, 6.12], [4.609, 3.148, 14.57], [3.183, 10.24, 11.074], [7.924, 6.669, 10.249], [7.054, 9.508, 6.563], [6.525, 6.506, 11.054], [8.474, 2.734, 9.449], [5.327, 5.729, 11.827], [3.577, 5.791, 7.495], [5.649, 8.108, 13.322], [9.646, 9.429, 8.428], [1.666, 3.479, 5.568], [8.87, 7.984, 10.398], [0.365, 2.667, 7.666], [10.214, 3.592, 12.159], [1.869, 3.684, 10.57], [6.63, 6.561, 7.298], [2.725, 1.775, 7.19], [2.504, 6.864, 6.896], [7.392, 6.573, 8.743], [5.219, 1.687, 14.123], [6.898, 2.066, 14.034], [8.776, 4.277, 11.811], [6.426, 0.661, 8.87], [5.571, 0.51, 10.232], [0.6, 2.802, 11.047], [10.016, 9.482, 6.86], [9.395, 3.806, 5.795], [10.023, 2.566, 9.867], [8.94, 5.527, 10.792], [5.506, 9.285, 12.201], [0.58, 0.2, 6.677], [7.18, 7.597, 13.584], [1.262, 1.297, 7.679], [8.175, 3.65, 8.108], [7.003, 2.709, 5.869], [7.835, 3.291, 10.876], [1.69, 6.239, 11.226], [0.353, 3.848, 6.52], [1.536, 0.612, 9.108], [5.041, 6.431, 7.587], [4.119, 5.093, 11.008], [3.737, 4.37, 6.749], [8.726, 9.09, 16.794], [5.783, 1.675, 6.178], [3.136, 2.977, 6.184], [2.341, 6.602, 15.815], [4.432, 2.27, 5.451], [2.17, 7.845, 13.309], [7.929, 3.869, 6.522], [2.604, 5.13, 10.464], [1.653, 0.108, 10.641], [6.676, 9.743, 8.136], [6.801, 7.912, 6.393], [5.627, 1.62, 7.813], [6.175, 0.134, 5.736], [4.732, 2.217, 19.239], [0.434, 5.36, 7.136], [0.163, 8.031, 6.443], [10.218, 8.509, 9.641], [1.131, 1.353, 11.558], [5.852, 4.524, 12.717], [5.094, 0.672, 15.323], [0.928, 6.899, 7.349], [2.892, 5.455, 8.926], [7.207, 5.324, 6.411], [4.722, 0.043, 11.531], [1.423, 6.509, 12.815], [4.701, 1.209, 12.676], [4.728, 6.868, 12.814], [9.853, 2.826, 19.086], [1.37, 0.337, 22.375], [10.115, 8.443, 24.386], [4.568, 8.987, 19.584], [6.447, 7.982, 19.245], [3.118, 1.754, 22.859], [1.682, 9.109, 19.152], [10.018, 9.599, 20.416], [6.619, 0.384, 24.33], [10.119, 1.679, 15.548], [10.116, 7.002, 22.862], [10.216, 9.693, 17.122], [7.6, 6.244, 18.49], [1.463, 5.337, 20.304], [4.866, 8.117, 22.572], [0.72, 1.336, 18.558], [1.239, 0.336, 20.236], [3.079, 0.933, 20.664], [4.867, 9.59, 23.96], [8.378, 5.589, 22.376], [3.117, 0.385, 24.332], [8.364, 8.115, 22.574], [3.403, 3.149, 18.058], [5.338, 4.064, 17.675], [5.131, 5.557, 15.321], [6.613, 8.443, 24.388], [4.867, 2.868, 22.568], [6.618, 5.633, 24.331], [4.867, 4.34, 23.959], [3.232, 7.679, 18.88], [2.066, 5.114, 13.457], [10.12, 5.634, 24.336], [3.117, 5.635, 24.333], [3.118, 8.445, 24.386], [8.378, 0.337, 22.376], [1.369, 5.587, 22.376], [10.119, 0.383, 24.333], [6.566, 4.191, 14.483], [10.066, 1.598, 20.763], [8.367, 2.866, 22.573], [6.779, 9.518, 20.513], [8.353, 8.856, 18.433], [2.801, 1.592, 17.059], [1.366, 8.115, 22.575], [4.847, 8.601, 14.68], [1.072, 0.712, 16.548], [3.116, 7.005, 22.861], [6.615, 7.004, 22.862], [1.367, 9.59, 23.961], [7.229, 2.931, 16.472], [6.721, 1.564, 20.63], [4.897, 6.633, 18.512], [4.872, 0.341, 22.375], [10.119, 3.193, 24.383], [8.368, 9.589, 23.961], [6.615, 3.194, 24.385], [1.37, 2.866, 22.572], [1.37, 4.339, 23.96], [8.311, 0.208, 20.254], [3.119, 3.193, 24.385], [6.852, 6.786, 20.776], [6.576, 2.501, 18.473], [6.616, 1.756, 22.86], [10.093, 6.815, 20.448], [8.273, 4.756, 13.303], [8.37, 4.339, 23.96], [5.001, 0.379, 20.198], [10.158, 5.573, 15.318], [8.379, 5.507, 20.228], [10.118, 1.752, 22.859], [4.868, 5.59, 22.374], [1.785, 6.236, 18.503], [0.732, 5.569, 16.818], [10.19, 6.995, 17.503], [3.311, 4.911, 14.934], [2.284, 3.722, 19.578], [1.806, 10.063, 15.165], [5.38, 9.69, 16.563], [2.405, 4.23, 16.536], [6.154, 5.903, 17.108], [2.878, 6.837, 20.704], [2.802, 8.414, 15.096], [8.436, 1.397, 18.534], [5.905, 0.338, 18.138], [10.29, 6.76, 13.102], [7.561, 5.594, 15.593], [3.587, 8.825, 16.983], [-0.02, 4.077, 17.639], [8.208, 1.523, 15.588], [10.155, 4.338, 20.392], [8.938, 8.02, 15.57], [7.701, 10.183, 16.072], [10.347, 8.243, 19.004], [7.897, 3.744, 19.386], [6.436, 8.055, 17.021], [0.649, 9.326, 10.702], [8.811, 6.626, 14.336]]}, "run_times": ["melt and quench of 2 cells with the learned potential PET-MAD, 64 runs (169 atoms): 3,264 to 5,570 s each on 4 vCPUs (AMD EPYC, Intel Xeon).", "r²SCAN relaxation, 126 runs (169 atoms): 157 to 1,310 s each on 16 vCPUs (AMD EPYC, Intel Xeon).", "HSE06 single point, 3 runs (169 atoms): 434 to 859 s each on 16 vCPUs (AMD EPYC, Intel Xeon)."]}